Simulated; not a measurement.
{"material": "amorphous Si₈₁Y₁₉ oxynitride with 77% N", "family": "silicate glasses and oxynitrides", "design": {"base": "Si", "second": "Y", "second_percent": 19, "third": null, "third_percent": 0, "fourth": null, "fourth_percent": 0, "nitrogen": 77}, "nominal_atomic_percent": {"N": 44.59, "O": 13.32, "Si": 34.1, "Y": 8.0}, "method": "One cell of this glass, which learned potentials quenched from the melt and DFT then relaxed. One cell's values scatter about the glass's. Springs kept the hot anions from pairing. So fast a quench leaves more disorder than a real glass has, and the composition may really crystallise or unmix. VASP then calculated the cells in r²SCAN+rVV10 at one k-point, without spin. A cell counts as relaxed if no force is over 0.15 eV/Å. A learned potential proposes how the ions follow a strain or a field, and directions in which it slides are pinned. That can leave one cell's modulus a fifth too high. The moduli are Voigt's averages, an upper bound. Neighbours are counted within 1.32 times the cation's usual distance to its three nearest anions, and their means are over the cations. The mean bond length averages each kind of bond's median. The formation energy is from the elements' crystals and molecules, whose runs had their own cutoff and k-meshes, with no correction. The electrons' responses are plain r²SCAN's. The spectrum is of independent electrons on a finer mesh, with the empty bands raised by HSE06's shift. Tauc's line is fitted where α is 30,000 to 200,000 per cm, and no gap is given where it ends well below the cells' lowest transitions. The index is at 633 nm, from ε∞ in a finite field, with that spectrum's dispersion.", "check_against_measurements": {"summary": "Against measurements on dense films and bulk glasses of oxides and oxynitrides, this method's mean error, and its root-mean-square error in a change, were: density 1% low and 5% (45 cases); Young's modulus 18% low and 21% (29 cases); index 1% high and 3% (34 cases); dielectric constant κ 3% low and 37% (76 cases); Tauc gap 13% low and 23% (31 cases, and 1 with no value). Over amorphous materials of all sorts, they were 1% high and 2% for 50 bond lengths, and 1% high and 13% for 53 coordination numbers. No formation energy or thermal conductivity was compared.", "properties": {"density": {"bar": "met", "least_change_taken_as_resolved": "12%"}, "Young's modulus": {"bar": "missed, with an error in a change of 21% (23% among films), against a bar of 11% and 64% for predicting no change", "least_change_taken_as_resolved": "26%"}, "refractive index": {"bar": "missed, with an error in a change of 4.1% among films, against a bar of 3.5% and 19% for predicting no change", "least_change_taken_as_resolved": "7%"}, "dielectric constant κ": {"bar": "missed, with an error in a change of 37% (45% among films), against a bar of 15% and 90% for predicting no change", "least_change_taken_as_resolved": "45%"}, "Tauc gap": {"bar": "missed, with an error in a change of 23%, against a bar of 9% and 39% for predicting no change", "least_change_taken_as_resolved": "26%"}, "mean bond length": {"bar": "missed, with an error in a change of 2.7% among films, against a bar of 2% and 22% for predicting no change", "least_change_taken_as_resolved": "4%"}, "mean coordination number": {"bar": "missed, with an error in a change of 13% (15% among films), against a bar of 10% and 69% for predicting no change", "least_change_taken_as_resolved": "17%"}}}, "atoms_in_the_cell": {"N": 44, "O": 14, "Si": 34, "Y": 8}, "density_g_per_cm3": 3.487, "youngs_modulus_gpa": 189.273, "mean_coordination": 4.429, "mean_bond_length_angstrom": 1.898, "formation_energy_ev_per_atom": -1.662, "bulk_modulus_gpa": 138.65, "shear_modulus_gpa": 74.372, "failures": [], "structure_from_the_learned_potential": {"cubic_cell_side_angstrom": 10.622, "positions_angstrom": {"N": [[8.938, 0.218, 0.831], [5.971, 4.905, 3.245], [7.014, 5.012, 0.654], [9.741, 4.333, 6.915], [5.482, 7.203, 1.51], [0.079, 8.47, 1.653], [0.325, 1.897, 6.105], [7.532, 2.395, 2.073], [8.065, 6.171, 4.959], [1.066, 3.798, 9.691], [8.779, 5.14, 2.601], [6.757, 7.117, 9.305], [7.985, 7.975, 1.11], [0.418, 9.809, 7.512], [3.653, 2.289, 1.697], [7.92, 3.574, 4.756], [8.878, 5.744, 9.612], [2.151, 1.153, 3.719], [7.334, 5.242, 7.344], [1.823, 4.462, 6.933], [4.005, 7.607, 9.915], [4.627, 5.347, 8.326], [3.179, 9.456, 8.127], [9.722, 1.73, 9.025], [1.833, 1.553, 8.465], [9.588, 3.469, 0.665], [2.587, 7.387, 1.678], [3.276, 4.048, 3.526], [7.996, 0.8, 4.565], [0.671, 3.636, 4.479], [4.908, 2.306, 4.362], [1.508, 4.29, 1.833], [0.228, 10.479, 4.44], [4.152, 5.145, 0.989], [5.649, 0.176, 7.918], [3.459, 10.318, 0.35], [9.302, 7.444, 7.62], [0.825, 1.419, 0.584], [7.182, 1.351, 9.986], [1.346, 6.343, 3.944], [9.942, 1.942, 3.068], [6.204, 2.854, 7.699], [5.048, 4.873, 5.784], [4.547, 2.159, 9.772]], "O": [[1.766, 7.229, 7.782], [8.917, 9.227, 3.222], [2.455, 9.134, 3.524], [3.908, 7.029, 4.262], [5.11, 7.855, 7.401], [8.578, 9.863, 8.636], [8.793, 9.343, 5.916], [6.488, 8.549, 3.487], [0.59, 6.13, 0.182], [1.588, 8.626, 10.179], [5.012, 9.622, 5.715], [1.996, 8.57, 5.729], [6.378, 10.215, 1.483], [2.396, 0.31, 6.129]], "Si": [[2.583, 7.46, 3.437], [5.13, 6.903, 8.8], [8.194, 4.012, 1.477], [1.146, 7.573, 0.74], [0.687, 2.047, 9.58], [1.542, 4.678, 3.542], [7.716, 6.525, 0.01], [3.49, 2.149, 3.47], [9.171, 10.213, 4.574], [8.059, 6.544, 8.287], [8.394, 4.786, 6.022], [10.043, 1.866, 1.381], [1.15, 0.799, 7.137], [8.707, 0.545, 9.576], [1.858, 10.059, 4.819], [3.958, 6.894, 0.825], [8.328, 2.196, 3.717], [3.143, 9.109, 9.788], [7.277, 0.932, 1.073], [0.478, 4.45, 0.492], [5.75, 4.501, 7.309], [5.716, 5.472, 1.667], [0.571, 1.762, 4.344], [4.894, 4.036, 4.345], [7.611, 4.99, 3.807], [4.711, 9.563, 7.322], [1.788, 8.793, 7.339], [5.812, 1.578, 8.825], [9.179, 9.158, 1.568], [6.504, 8.549, 1.905], [3.862, 1.292, 0.33], [0.542, 3.622, 6.196], [3.193, 3.975, 1.742], [9.454, 9.104, 7.429]], "Y": [[3.048, 3.493, 8.575], [6.12, 1.051, 5.804], [8.358, 3.54, 8.879], [1.655, 10.365, 1.802], [5.911, 7.483, 5.14], [3.044, 6.118, 6.266], [0.287, 5.789, 8.341], [9.732, 6.978, 3.558]]}}, "structure_relaxed_by_dft": {"cubic_cell_side_angstrom": 10.608, "positions_angstrom": {"N": [[8.926, 0.219, 0.821], [5.962, 4.885, 3.234], [7.009, 5.001, 0.646], [9.721, 4.311, 6.917], [5.476, 7.186, 1.497], [0.075, 8.453, 1.663], [0.333, 1.886, 6.095], [7.522, 2.394, 2.068], [8.047, 6.158, 4.969], [1.075, 3.788, 9.68], [8.765, 5.144, 2.598], [6.749, 7.11, 9.286], [7.974, 7.959, 1.106], [0.419, 9.79, 7.498], [3.648, 2.283, 1.703], [7.899, 3.568, 4.754], [8.872, 5.74, 9.596], [2.142, 1.14, 3.717], [7.321, 5.233, 7.342], [1.812, 4.469, 6.913], [3.989, 7.589, 9.898], [4.618, 5.344, 8.313], [3.179, 9.45, 8.117], [9.713, 1.72, 9.004], [1.845, 1.545, 8.454], [9.574, 3.464, 0.661], [2.582, 7.387, 1.68], [3.264, 4.043, 3.523], [7.985, 0.802, 4.561], [0.664, 3.626, 4.471], [4.886, 2.3, 4.372], [1.494, 4.293, 1.833], [0.219, 10.454, 4.428], [4.139, 5.133, 0.981], [5.657, 0.169, 7.925], [3.483, 10.3, 0.358], [9.305, 7.426, 7.596], [0.827, 1.413, 0.582], [7.177, 1.358, 9.968], [1.34, 6.345, 3.945], [9.925, 1.945, 3.062], [6.193, 2.847, 7.681], [5.026, 4.86, 5.781], [4.542, 2.172, 9.765]], "O": [[1.775, 7.218, 7.785], [8.883, 9.223, 3.211], [2.479, 9.13, 3.518], [3.91, 7.013, 4.251], [5.101, 7.85, 7.385], [8.569, 9.84, 8.626], [8.764, 9.329, 5.913], [6.476, 8.529, 3.481], [0.601, 6.129, 0.166], [1.586, 8.651, 10.184], [5.02, 9.629, 5.705], [1.993, 8.55, 5.716], [6.376, 10.207, 1.485], [2.401, 0.297, 6.122]], "Si": [[2.582, 7.453, 3.436], [5.123, 6.895, 8.787], [8.183, 4.01, 1.476], [1.142, 7.569, 0.739], [0.694, 2.037, 9.564], [1.529, 4.678, 3.541], [7.706, 6.516, 0.007], [3.47, 2.149, 3.473], [9.149, 10.194, 4.568], [8.052, 6.538, 8.269], [8.376, 4.767, 6.024], [10.033, 1.866, 1.376], [1.153, 0.793, 7.131], [8.698, 0.539, 9.561], [1.855, 10.052, 4.805], [3.948, 6.881, 0.822], [8.316, 2.196, 3.712], [3.151, 9.105, 9.776], [7.269, 0.941, 1.066], [0.472, 4.443, 0.487], [5.739, 4.497, 7.298], [5.706, 5.453, 1.655], [0.563, 1.755, 4.333], [4.889, 4.029, 4.34], [7.597, 4.987, 3.805], [4.708, 9.558, 7.317], [1.792, 8.781, 7.332], [5.803, 1.579, 8.818], [9.163, 9.143, 1.563], [6.492, 8.534, 1.896], [3.869, 1.295, 0.335], [0.53, 3.609, 6.186], [3.176, 3.966, 1.735], [9.445, 9.085, 7.418]], "Y": [[3.046, 3.488, 8.534], [6.12, 1.053, 5.797], [8.329, 3.526, 8.893], [1.671, 10.327, 1.768], [5.909, 7.492, 5.147], [3.043, 6.123, 6.254], [0.294, 5.783, 8.334], [9.703, 6.977, 3.585]]}}, "run_times": ["melt and quench on the learned potential PET-MAD-S 1.6 (with VASP's single points, to correct its pressure), 6 runs (100 to 102 atoms): 5,877 to 6,964 s each on 4 vCPUs (AMD EPYC).", "r²SCAN+rVV10 relaxation in VASP, 6 runs (100 to 102 atoms): 246 to 10,590 s each on 16 vCPUs (AMD EPYC).", "r²SCAN response to a field in VASP, with no result: 817 s on 16 vCPUs (AMD EPYC).", "r²SCAN+rVV10 elastic constants in VASP, 6 runs (100 to 102 atoms): 525 to 10,661 s each on 16 vCPUs (AMD EPYC, Intel Xeon).", "HSE06 levels in VASP, 4 runs (100 to 102 atoms): 175 to 1,946 s each on 16 vCPUs (AMD EPYC).", "r²SCAN optical spectrum in VASP, 4 runs (100 to 102 atoms): 396 to 1,347 s each on 16 vCPUs (AMD EPYC).", "r²SCAN response to a field in VASP, 3 runs (100 to 102 atoms): 668 to 1,153 s each on 16 vCPUs (AMD EPYC, Intel Xeon).", "r²SCAN+rVV10 force constants in VASP, 3 runs (100 to 102 atoms): 470 to 1,058 s each on 16 vCPUs (AMD EPYC)."]}